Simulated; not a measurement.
{"material": "amorphous SiO₂/largely crystalline HfO₂ with an oxide layer of 50% Ce and 50% Gd", "family": "dipole layers between amorphous silica and largely crystalline hafnia", "design": {"dopant": "Ce", "codopant": "Gd", "share": 50}, "added_cations_1e14_per_cm2": {"Ce": 3.63, "Gd": 3.63}, "method": "Learned potentials made this structure. NEP89 quenched the two films, and PET-MAD relaxed them, and then, with every mass set to 25 u, melted the middle of the stack at 5000 K, held it at 3200 K for 4.5 ps, cooled it to 1400 K in 9 ps and then to 100 K, and relaxed it. r²SCAN in VASP at 420 eV (PAW, Γ point, dipole correction) then relaxed it for up to 12 steps, towards 0.12 eV/Å. Atoms tagged 0 stayed where the potentials put them, and those tagged 2 moved as one body. A threshold shift is the vacuum step of a blank, which is the same stack with a layer of HfO₂, less this stack's. The learned potential is poor for open 4f shells, so it melted Y in place of Gd, and only the DFT relaxation tells the two apart. There Gd is trivalent, with its 4f electrons held in the core, so their levels are left out of the gap. Our DFT code has no PAW file of Eu, Gd or Yb with 4f in the core, so VASP calculated these cells. The undoped ones are our DFT code's.", "check_against_measurements": "This method missed its check: for six elements, differences between mean shifts were 0.32 V off, where 0.25 was allowed and predicting no change gives 0.44. That supports a large change's direction, and not its size. The other quantities are unchecked. No measured shift was compared for Ce. Measured with Gd alone, in other stacks: about −0.35 V from a cap of unknown dose, though +0.11 V without the gate's silicon overlayer (Caraveo-Frescas et al., Applied Physics Letters, 2012).", "limits": "There is no silicon channel, gate metal or fixed charge, and the layer was put at the interface by hand. The potentials have no explicit long-range electrostatics. PET-MAD's energies favour large dipoles more than r²SCAN's do, so it probably exaggerates differences between layers. The slab's free faces can set its gap. The melt's height is fixed by an assumed volume for each oxide, which the added thickness mostly repeats.", "note": "This is one small glass. Its step scatters from glass to glass by 0.6 to 1.2 V, depending on the layer, so only the mean of many is a prediction. A state's shares are of its weight inside VASP's PAW spheres, and another division would give other shares.", "zero_of_the_shifts": "The blank only adds HfO₂ to HfO₂, which should shift nothing, yet its vacuum step lies 0.26 ± 0.05 V from that of the stack with no layer, for an unknown cause. So the zero of these shifts is unsure by about that much, and those from the blank were mostly more negative than the measured ones.", "threshold_shift_of_all_cells_V": {"mean": -0.372, "standard_error": 0.061, "cells": 125, "mean_from_the_stack_with_no_layer": -0.116}, "r2SCAN": {"vacuum_step_hafnia_less_silica_eV": -1.149, "slab_gap_eV": 1.606, "highest_filled_state_shares": {"Si": 0.0, "O": 0.74, "Hf": 0.02, "Gd": 0.02, "Ce": 0.22}, "lowest_empty_state_shares": {"Si": 0.0, "O": 0.01, "Hf": 0.0, "Gd": 0.0, "Ce": 0.99}, "threshold_shift_V": -0.099, "largest_force_left_eV_per_angstrom": 1.361, "dopants": {"Ce": {"effective_coordination_number": 4.07, "oxygen_bond_angstrom": 2.154, "share_of_its_oxygens_on_Si": 0.74, "share_of_its_oxygens_on_Hf": 0.26}, "Gd": {"effective_coordination_number": 5.9, "oxygen_bond_angstrom": 2.299, "share_of_its_oxygens_on_Si": 0.41, "share_of_its_oxygens_on_Hf": 0.59}}, "Si_O_Si_bridges": 37, "oxygens_on_one_Si": 22, "O_O_bonds": 0}, "structure_from_the_learned_potentials": {"cell_angstrom": [10.5, 10.5, 29.0], "elements": "Si O O O O O O Si O Si O O Si O Si Si O O O O O O O Si O Si Si Si O Si O O Si O Si O O O Si Si O O O O O O Si Si O O O O O O Si Si O O O O O Si Si O O O O Si O Si O Si Hf O O Hf O O Hf Hf Hf O O Hf O O Hf O O O O O O Hf Hf O O Hf O O O O O O O O Hf O O Hf O O Hf Hf O O Hf O O O O O O Hf O Hf O O O Hf O O O Hf Hf Hf Hf O O O O O Hf Hf Gd O Gd O Ce O O Gd O O Gd O O O O O Ce O O O Ce Ce", "tags": "1110101010101110100110010101011000111110100101100001110011010011010000012111122211122211212122121112111211122212212212112221211112122121212122221111111111111111111111", "positions_angstrom": [[2.402, 3.455, 15.122], [5.58, 2.495, 11.726], [9.525, 5.333, 13.474], [4.388, 4.452, 5.905], [9.181, 6.87, 11.36], [7.135, 4.186, 5.838], [5.902, 4.448, 15.692], [8.097, 5.47, 6.213], [8.078, 6.837, 15.838], [2.338, 1.19, 5.649], [6.487, 1.205, 9.633], [5.652, 2.505, 7.282], [6.021, 7.323, 9.49], [7.141, 8.414, 10.046], [0.135, 2.344, 16.77], [0.326, 8.301, 8.274], [6.864, 0.231, 12.198], [5.387, 7.601, 7.882], [7.51, 8.94, 6.816], [7.622, 8.7, 13.835], [2.283, 9.184, 11.896], [2.685, 3.723, 7.617], [7.8, 0.941, 7.406], [10.02, 3.255, 10.075], [9.202, 10.196, 5.26], [7.561, 8.325, 15.422], [0.176, 9.542, 5.592], [10.171, 5.768, 12.051], [9.549, 5.746, 5.512], [5.954, 1.028, 11.161], [6.945, 6.014, 9.909], [5.148, 8.707, 5.62], [6.307, 1.23, 8.054], [0.181, 9.492, 7.206], [2.529, 9.965, 13.325], [3.168, 4.009, 16.464], [1.686, 8.6, 9.096], [4.67, 7.515, 10.324], [8.678, 8.178, 10.571], [5.132, 10.328, 5.877], [9.578, 5.658, 18.142], [1.743, 5.409, 5.677], [5.978, 4.854, 8.118], [10.421, 4.596, 10.948], [0.517, 6.892, 7.484], [3.111, 1.849, 9.615], [2.407, 5.609, 13.11], [0.481, 6.482, 5.91], [0.49, 7.967, 5.124], [2.345, 2.781, 5.191], [3.814, 0.568, 5.331], [4.545, 0.22, 11.134], [2.236, 1.022, 12.761], [9.95, 1.998, 11.063], [2.765, 4.144, 6.047], [6.256, 7.944, 6.552], [8.979, 9.401, 11.642], [3.641, 6.332, 13.832], [8.501, 5.274, 7.788], [5.963, 8.178, 15.748], [6.557, 0.323, 5.214], [7.849, 10.387, 6.145], [8.05, 9.974, 12.946], [3.883, 9.724, 14.118], [1.267, 0.123, 5.019], [0.698, 2.878, 8.969], [5.297, 0.058, 7.502], [2.272, 2.344, 8.362], [1.971, 1.234, 7.232], [5.749, 4.013, 6.728], [7.004, 6.656, 5.933], [7.467, 4.82, 8.944], [9.92, 2.221, 23.546], [5.819, 0.481, 16.181], [7.025, 5.568, 18.35], [0.386, 5.767, 19.786], [6.858, 9.308, 18.304], [3.522, 3.97, 23.972], [2.079, 7.468, 22.45], [4.67, 5.718, 23.538], [3.069, 4.108, 18.566], [9.439, 9.666, 18.779], [4.334, 5.731, 18.145], [9.918, 5.72, 23.554], [5.92, 5.719, 21.953], [5.962, 0.468, 23.92], [0.312, 2.368, 19.94], [1.806, 3.91, 20.246], [8.77, 7.471, 23.981], [4.209, 9.351, 18.269], [8.773, 0.477, 23.98], [2.787, 0.251, 16.577], [8.771, 3.969, 23.976], [4.668, 9.216, 23.544], [0.438, 9.066, 19.905], [0.669, 9.213, 21.969], [7.065, 3.869, 20.307], [8.317, 3.958, 18.593], [9.474, 3.484, 16.798], [0.713, 3.972, 23.918], [4.523, 7.485, 19.945], [3.623, 2.767, 14.334], [9.742, 4.09, 20.1], [3.197, 9.217, 22.156], [9.79, 7.423, 20.033], [1.494, 0.529, 20.149], [3.084, 7.464, 18.496], [8.449, 2.221, 22.156], [0.713, 0.47, 23.919], [7.335, 7.47, 22.447], [9.137, 1.884, 19.04], [3.521, 7.468, 23.971], [9.92, 9.22, 23.556], [5.709, 5.752, 19.826], [8.448, 9.222, 22.169], [3.194, 5.719, 22.155], [8.08, 0.394, 17.919], [0.676, 2.219, 21.963], [4.542, 4.005, 19.987], [6.997, 0.534, 20.233], [0.668, 5.723, 21.967], [3.2, 2.217, 22.162], [5.962, 3.975, 23.919], [5.677, 2.197, 19.818], [3.522, 0.466, 23.975], [5.659, 9.29, 19.864], [9.056, 0.448, 13.684], [4.424, 0.517, 20.089], [1.814, 5.769, 18.355], [7.336, 0.471, 22.452], [1.828, 7.477, 20.304], [8.447, 5.721, 22.166], [5.961, 7.465, 23.915], [4.432, 9.58, 16.029], [7.333, 3.972, 22.447], [2.966, 0.44, 18.57], [4.668, 2.218, 23.551], [1.221, 2.481, 18.071], [5.922, 2.225, 21.968], [1.621, 9.093, 18.27], [0.712, 7.471, 23.928], [5.922, 9.214, 21.962], [2.084, 3.968, 22.446], [2.085, 0.467, 22.448], [8.275, 7.519, 18.393], [1.099, 2.547, 15.479], [0.116, 0.445, 12.264], [4.041, 2.218, 18.248], [3.488, 2.549, 11.835], [2.902, 4.528, 12.002], [6.814, 2.351, 18.048], [0.52, 9.51, 16.177], [9.571, 8.352, 9.253], [7.013, 7.482, 20.3], [5.122, 2.49, 16.199], [1.696, 4.732, 14.368], [1.149, 6.41, 12.443], [8.396, 3.641, 9.606], [0.297, 7.334, 16.024], [1.152, 9.718, 14.145], [3.403, 9.206, 10.1], [8.477, 9.327, 16.332], [3.441, 7.678, 16.478], [9.933, 0.898, 16.736], [4.794, 6.08, 15.703], [9.934, 5.638, 15.577]]}, "structure_after_r2SCAN": {"cell_angstrom": [10.5, 10.5, 29.0], "elements": "Si O O O O O O Si O Si O O Si O Si Si O O O O O O O Si O Si Si Si O Si O O Si O Si O O O Si Si O O O O O O Si Si O O O O O O Si Si O O O O O Si Si O O O O Si O Si O Si Hf O O Hf O O Hf Hf Hf O O Hf O O Hf O O O O O O Hf Hf O O Hf O O O O O O O O Hf O O Hf O O Hf Hf O O Hf O O O O O O Hf O Hf O O O Hf O O O Hf Hf Hf Hf O O O O O Hf Hf Gd O Gd O Ce O O Gd O O Gd O O O O O Ce O O O Ce Ce", "tags": "1110101010101110100110010101011000111110100101100001110011010011010000012111122211122211212122121112111211122212212212112221211112122121212122221111111111111111111111", "positions_angstrom": [[1.745, 3.504, 14.894], [5.456, 2.579, 11.714], [9.219, 5.357, 13.261], [4.388, 4.452, 5.905], [8.941, 6.81, 11.134], [7.135, 4.186, 5.838], [5.189, 4.45, 15.42], [8.097, 5.47, 6.213], [7.474, 6.701, 15.384], [2.338, 1.19, 5.649], [6.462, 1.273, 9.631], [5.652, 2.505, 7.282], [5.931, 7.255, 9.452], [7.011, 8.426, 9.888], [-0.626, 2.455, 16.498], [0.326, 8.301, 8.274], [6.999, 0.527, 12.195], [5.387, 7.601, 7.882], [7.51, 8.94, 6.816], [7.175, 8.704, 13.521], [2.564, 8.864, 12.076], [2.685, 3.723, 7.617], [7.8, 0.941, 7.406], [9.956, 3.185, 10.035], [9.202, 10.196, 5.26], [7.066, 8.236, 15.079], [0.176, 9.542, 5.592], [9.917, 5.76, 11.877], [9.549, 5.746, 5.512], [5.944, 1.14, 11.166], [6.88, 5.981, 9.91], [5.148, 8.707, 5.62], [6.307, 1.23, 8.054], [0.181, 9.492, 7.206], [2.564, 10.015, 13.299], [2.414, 4.1, 16.25], [1.58, 8.669, 9.224], [4.587, 7.457, 10.291], [8.529, 8.16, 10.398], [5.132, 10.328, 5.877], [8.794, 5.887, 17.845], [1.743, 5.409, 5.677], [5.978, 4.854, 8.118], [10.295, 4.548, 10.87], [0.517, 6.892, 7.484], [3.17, 1.831, 9.565], [2.034, 5.69, 12.939], [0.481, 6.482, 5.91], [0.49, 7.967, 5.124], [2.345, 2.781, 5.191], [3.814, 0.568, 5.331], [4.652, 0.168, 11.148], [2.232, 0.853, 12.302], [9.868, 1.921, 11.024], [2.765, 4.144, 6.047], [6.256, 7.944, 6.552], [8.809, 9.352, 11.493], [3.177, 6.462, 13.739], [8.501, 5.274, 7.788], [5.497, 8.228, 15.488], [6.557, 0.323, 5.214], [7.849, 10.387, 6.145], [7.936, 9.93, 12.81], [3.865, 10.026, 14.184], [1.267, 0.123, 5.019], [0.708, 2.823, 8.995], [5.297, 0.058, 7.502], [2.272, 2.344, 8.362], [1.971, 1.234, 7.232], [5.749, 4.013, 6.728], [7.004, 6.656, 5.933], [7.454, 4.81, 8.939], [9.068, 2.492, 23.222], [5.708, 0.703, 16.112], [6.2, 5.814, 18.001], [-0.41, 6.024, 19.456], [5.895, 9.493, 17.904], [2.67, 4.241, 23.649], [1.228, 7.74, 22.127], [3.818, 5.99, 23.215], [2.316, 4.365, 18.32], [8.518, 9.948, 18.614], [3.533, 5.945, 17.88], [9.066, 5.992, 23.231], [5.068, 5.99, 21.63], [5.11, 0.739, 23.596], [-0.487, 2.609, 19.63], [0.988, 4.148, 19.915], [7.918, 7.743, 23.657], [3.354, 9.568, 18.136], [7.922, 0.748, 23.657], [2.809, 0.749, 16.375], [7.919, 4.24, 23.652], [3.817, 9.487, 23.221], [-0.355, 9.367, 19.541], [-0.182, 9.485, 21.645], [6.273, 4.172, 20.007], [7.529, 4.206, 18.307], [8.827, 3.693, 16.566], [-0.139, 4.243, 23.595], [3.711, 7.689, 19.645], [2.943, 2.773, 14.108], [8.957, 4.34, 19.782], [2.346, 9.488, 21.833], [9.035, 7.688, 19.68], [0.689, 0.779, 19.896], [2.302, 7.7, 18.169], [7.597, 2.493, 21.833], [-0.138, 0.742, 23.595], [6.483, 7.742, 22.124], [8.331, 2.168, 18.736], [2.67, 7.74, 23.648], [9.069, 9.491, 23.232], [4.916, 6.005, 19.523], [7.596, 9.494, 21.846], [2.342, 5.99, 21.832], [7.216, 0.675, 17.664], [-0.176, 2.491, 21.64], [3.743, 4.312, 19.779], [6.173, 0.766, 19.868], [-0.184, 5.995, 21.643], [2.348, 2.489, 21.838], [5.111, 4.247, 23.596], [4.858, 2.488, 19.556], [2.67, 0.738, 23.652], [4.837, 9.507, 19.586], [9.137, 0.026, 13.686], [3.611, 0.779, 19.828], [1.023, 6.007, 18.021], [6.484, 0.743, 22.129], [1.031, 7.783, 19.945], [7.595, 5.993, 21.842], [5.11, 7.736, 23.591], [4.232, 9.74, 16.142], [6.481, 4.243, 22.123], [2.233, 0.74, 18.293], [3.817, 2.49, 23.228], [0.475, 2.486, 17.784], [5.071, 2.496, 21.645], [0.812, 9.478, 17.855], [-0.14, 7.742, 23.605], [5.071, 9.486, 21.638], [1.232, 4.24, 22.123], [1.233, 0.739, 22.124], [7.502, 7.77, 18.072], [0.387, 2.632, 15.214], [0.104, 0.238, 12.02], [3.297, 2.54, 18.132], [3.348, 2.66, 11.708], [2.636, 4.605, 11.889], [6.023, 2.668, 17.836], [-0.334, 9.685, 15.665], [9.492, 8.351, 9.147], [6.195, 7.758, 19.996], [4.399, 2.488, 16.039], [1.181, 4.797, 14.084], [0.845, 6.533, 12.203], [8.345, 3.568, 9.536], [-0.244, 7.504, 15.656], [1.134, 9.891, 14.031], [3.415, 9.218, 10.159], [7.926, 9.166, 16.105], [3.025, 7.967, 16.275], [9.042, 1.077, 16.442], [4.313, 6.2, 15.588], [9.434, 5.726, 15.378]]}, "run_times": ["melt and quench of 2 cells with the learned potential PET-MAD, 64 runs (166 atoms): 2,301 to 6,951 s each on 4 vCPUs (AMD EPYC, Intel Xeon).", "r²SCAN relaxation in VASP, 128 runs (166 atoms): 1,410 to 22,341 s each on 16 vCPUs (AMD EPYC, Intel Xeon).", "HSE06 single point in VASP, 4 runs (166 atoms): 1,555 to 2,785 s each on 16 vCPUs (AMD EPYC, Intel Xeon)."]}